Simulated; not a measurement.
{"material": "amorphous Ta₀.₈Hf₀.₂O₂.₄ on Si", "family": "amorphous insulators on silicon, germanium and other cubic channels", "design": {"channel": "Si", "host": "Ta", "guest": "Hf", "share": 0.2, "nitrogen": 0}, "what": "one cell of amorphous Ta₀.₈Hf₀.₂O₂.₄", "formula": "Hf6Ta24O72", "method": "Quenched from the melt with the learned potential PET-MAD, which also gave the vibrations, and relaxed with its cell in r²SCAN (our DFT code). The gap with vibrations is from one snapshot, so its difference from the gap at rest is noisy. A gap is at Γ. It passes over one filled level for every 20 anions, and up to as many empty ones that are spread over fewer than ten atoms. The optical permittivity is from r²SCAN in VASP.", "check_against_measurements": {"summary": "This method failed its check, against internal photoemission from one group on 12 channels and photoemission from seven groups on silicon. Between channels, a change in the insulator's conduction edge over the channel's valence edge was 0.68 eV off (root mean square), where 0.5 was allowed and predicting no change gives 0.70. A change of insulator was 0.69 eV off for electrons, against 0.64, and 0.87 for holes, against 0.92. Without silica, both were about twice as far off as predicting no change. Against internal photoemission, the conduction edges of insulators other than silica lay 0.5 eV too low on silicon, on average, and 0.5 eV too high on germanium. Barriers for holes were 0.7 eV too high on average, and Al₂O₃'s and HfO₂'s on silicon 0.9 to 2.3 eV too high. Nine of the alloy channels weren't compared, SiGe among them. The channel's gap, which the barrier for electrons subtracts, is unchecked, as are the density, the permittivity and the bonds.", "properties": {}}, "caveats": ["By our own rule, a cell is partly crystallised if its cations' strongest Bragg peak is over half a perfect crystal's. Glassy ones have 0.15 to 0.4 of it, and some lie between.", "The hybrid's gaps of these glasses can miss those of real films by about 2 eV either way. Silica's is 9.9 eV against a measured 8.9 (Afanas'ev and Stesmans, 2000)."], "quench_ps": 13.8, "partly_crystallised": false, "density_g_cm3": 7.332, "optical_permittivity_zz": 3.862, "gap_ev": {"r2scan": 4.076, "hse06": 5.152, "dielectric_dependent_pbe0": 6.003, "dielectric_dependent_pbe0_with_vibrations": 5.873}, "cations": {"Hf": {"anions_around": 6.667, "median_bond_angstrom": 2.093}, "Ta": {"anions_around": 5.583, "median_bond_angstrom": 1.949}}, "largest_force_left_ev_angstrom": 0.04, "structure_from_learned_potential": {"lattice_angstrom": [[11.43, 0.0, 0.0], [0.0, 11.43, 0.0], [0.0, 0.0, 11.43]], "sites_fractional": [["O", 0.7506, 0.1911, 0.845], ["Ta", 0.5849, 0.4705, 0.2206], ["Ta", 0.373, 0.9259, 0.3583], ["O", 0.5885, 0.3053, 0.165], ["Ta", 0.3794, 0.5629, 0.9948], ["O", 0.9112, 0.3568, 0.9847], ["O", 0.6536, 0.3995, 0.7185], ["Hf", 0.9916, 0.2741, 0.3872], ["O", 0.878, 0.5028, 0.7284], ["O", 0.3332, 0.1274, 0.564], ["Ta", 0.2157, 0.7318, 0.1712], ["O", 0.8917, 0.0314, 0.6209], ["O", 0.0811, 0.9191, 0.637], ["O", 0.7596, 0.4297, 0.1959], ["O", 0.6418, 0.0981, 0.2966], ["Ta", 0.1562, 0.7754, 0.5649], ["O", 0.4254, 0.4651, 0.2662], ["O", 0.0456, 0.0671, 0.0704], ["Ta", 0.6329, 0.0617, 0.9111], ["O", 0.038, 0.7279, 0.475], ["O", 0.4828, 0.971, 0.4754], ["Ta", 0.7777, 0.6565, 0.3952], ["O", 0.3862, 0.2699, 0.8108], ["O", 0.4321, 0.955, 0.698], ["O", 0.5153, 0.1474, 0.9805], ["O", 0.7292, 0.4709, 0.925], ["O", 0.185, 0.431, 0.7072], ["O", 0.305, 0.7835, 0.3171], ["O", 0.2871, 0.8812, 0.8855], ["O", 0.8333, 0.9818, 0.26], ["Ta", 0.1422, 0.2903, 0.7826], ["O", 0.3836, 0.3944, 0.043], ["Ta", 0.1857, 0.0921, 0.1835], ["O", 0.986, 0.2903, 0.7829], ["O", 0.8084, 0.2662, 0.6399], ["O", 0.8512, 0.7354, 0.2663], ["O", 0.0046, 0.3808, 0.2381], ["Ta", 0.181, 0.0601, 0.5818], ["O", 0.0377, 0.3991, 0.4873], ["Ta", 0.9042, 0.4379, 0.1223], ["O", 0.4047, 0.4872, 0.6493], ["O", 0.778, 0.9735, 0.7945], ["O", 0.6922, 0.834, 0.1419], ["O", 0.291, 0.0588, 0.3127], ["O", 0.6177, 0.3595, 0.374], ["Ta", 0.4877, 0.3769, 0.7333], ["Hf", 0.3526, 0.228, 0.9837], ["O", 0.6603, 0.0917, 0.5477], ["O", 0.9037, 0.5557, 0.3822], ["Ta", 0.8393, 0.7504, 0.1039], ["Ta", 0.4918, 0.0805, 0.6017], ["O", 0.2233, 0.6157, 0.5277], ["Ta", 0.2661, 0.5815, 0.6982], ["O", 0.6426, 0.5921, 0.3156], ["O", 0.9292, 0.8786, 0.0663], ["Ta", 0.2834, 0.4113, 0.2052], ["O", 0.1361, 0.7557, 0.028], ["O", 0.5541, 0.9187, 0.8947], ["Ta", 0.7587, 0.1121, 0.6786], ["O", 0.839, 0.2054, 0.1763], ["O", 0.0851, 0.1505, 0.4962], ["O", 0.1415, 0.7008, 0.7121], ["O", 0.5884, 0.0988, 0.7474], ["O", 0.7519, 0.0414, 0.0301], ["Ta", 0.6622, 0.9221, 0.2746], ["Ta", 0.885, 0.051, 0.1249], ["O", 0.7426, 0.7063, 0.9726], ["O", 0.2616, 0.076, 0.0232], ["Hf", 0.0795, 0.5528, 0.4104], ["O", 0.2697, 0.2455, 0.1664], ["Ta", 0.9254, 0.9115, 0.7383], ["Hf", 0.1427, 0.923, 0.9837], ["O", 0.5574, 0.5559, 0.0779], ["Hf", 0.8221, 0.3559, 0.8222], ["Ta", 0.7013, 0.244, 0.2701], ["Ta", 0.6329, 0.5986, 0.9167], ["O", 0.1123, 0.6492, 0.2636], ["O", 0.4942, 0.9215, 0.2477], ["O", 0.1885, 0.2915, 0.9348], ["O", 0.3628, 0.6955, 0.1], ["Ta", 0.4225, 0.8345, 0.8167], ["O", 0.9183, 0.5978, 0.0874], ["O", 0.6576, 0.6498, 0.7558], ["Ta", 0.7941, 0.6267, 0.6701], ["O", 0.6757, 0.8166, 0.3897], ["O", 0.3708, 0.7208, 0.7032], ["O", 0.4973, 0.4814, 0.8706], ["O", 0.8134, 0.7302, 0.5393], ["Hf", 0.69, 0.3548, 0.5374], ["O", 0.8152, 0.2726, 0.4072], ["O", 0.0216, 0.95, 0.8596], ["O", 0.5256, 0.2692, 0.5966], ["O", 0.1871, 0.9147, 0.1666], ["O", 0.2502, 0.9106, 0.504], ["O", 0.7269, 0.5285, 0.5353], ["O", 0.2324, 0.534, 0.1083], ["O", 0.4786, 0.6963, 0.9114], ["O", 0.2774, 0.5723, 0.8693], ["O", 0.2035, 0.4395, 0.3386], ["O", 0.1707, 0.1334, 0.7297], ["O", 0.0652, 0.1501, 0.2736], ["O", 0.8896, 0.7528, 0.7437]]}, "structure_after_r2scan": {"lattice_angstrom": [[11.41, -0.191, -0.131], [-0.191, 11.109, 0.093], [-0.131, 0.093, 11.737]], "sites_fractional": [["O", 0.7461, 0.2003, 0.8385], ["Ta", 0.5837, 0.4729, 0.2174], ["Ta", 0.3761, 0.9213, 0.3634], ["O", 0.5803, 0.3031, 0.1688], ["Ta", 0.3813, 0.5685, 0.9996], ["O", 0.9135, 0.3636, 0.9861], ["O", 0.6536, 0.4106, 0.7124], ["Hf", 0.9858, 0.2606, 0.3743], ["O", 0.8822, 0.5085, 0.7262], ["O", 0.3297, 0.1309, 0.5563], ["Ta", 0.213, 0.7253, 0.1689], ["O", 0.8829, 0.0299, 0.616], ["O", 0.0758, 0.9156, 0.6307], ["O", 0.7574, 0.4319, 0.1943], ["O", 0.6464, 0.0944, 0.2955], ["Ta", 0.1496, 0.7701, 0.5623], ["O", 0.4265, 0.4725, 0.2626], ["O", 0.0564, 0.0733, 0.0539], ["Ta", 0.6476, 0.0641, 0.9098], ["O", 0.034, 0.7229, 0.4671], ["O", 0.4831, 0.9712, 0.4875], ["Ta", 0.7843, 0.6536, 0.3976], ["O", 0.3927, 0.2637, 0.8117], ["O", 0.4134, 0.9699, 0.7071], ["O", 0.5289, 0.1495, 0.9706], ["O", 0.7272, 0.473, 0.9221], ["O", 0.1744, 0.4277, 0.713], ["O", 0.3042, 0.7789, 0.3144], ["O", 0.2887, 0.8825, 0.8955], ["O", 0.837, 0.9854, 0.2552], ["Ta", 0.1363, 0.281, 0.7858], ["O", 0.38, 0.3954, 0.0496], ["Ta", 0.1863, 0.0866, 0.1797], ["O", 0.9802, 0.2771, 0.7985], ["O", 0.8128, 0.2788, 0.6427], ["O", 0.856, 0.7367, 0.2694], ["O", 0.0172, 0.382, 0.237], ["Ta", 0.1783, 0.0578, 0.5708], ["O", 0.0413, 0.3825, 0.4751], ["Ta", 0.9044, 0.4315, 0.1264], ["O", 0.3963, 0.4924, 0.6589], ["O", 0.7902, 0.9829, 0.7997], ["O", 0.6913, 0.8275, 0.1435], ["O", 0.2923, 0.051, 0.3091], ["O", 0.6189, 0.3577, 0.3712], ["Ta", 0.4877, 0.3854, 0.738], ["Hf", 0.365, 0.2293, 0.9809], ["O", 0.6581, 0.1281, 0.546], ["O", 0.9021, 0.5454, 0.3827], ["Ta", 0.8419, 0.7527, 0.1106], ["Ta", 0.4876, 0.0877, 0.6038], ["O", 0.2191, 0.614, 0.5346], ["Ta", 0.2588, 0.5833, 0.7094], ["O", 0.6483, 0.5938, 0.3126], ["O", 0.935, 0.8861, 0.075], ["Ta", 0.2784, 0.4151, 0.2118], ["O", 0.1302, 0.7481, 0.0288], ["O", 0.5618, 0.9169, 0.8914], ["Ta", 0.7617, 0.1191, 0.6774], ["O", 0.8443, 0.2218, 0.1799], ["O", 0.0838, 0.1375, 0.4734], ["O", 0.1331, 0.6953, 0.7108], ["O", 0.5981, 0.0843, 0.739], ["O", 0.7664, 0.0564, 0.0306], ["Ta", 0.6686, 0.918, 0.2728], ["Ta", 0.9025, 0.0625, 0.1309], ["O", 0.7493, 0.7123, 0.9747], ["O", 0.2768, 0.0747, 0.0367], ["Hf", 0.0808, 0.5464, 0.4084], ["O", 0.2556, 0.2481, 0.1797], ["Ta", 0.9256, 0.9108, 0.7356], ["Hf", 0.1421, 0.9195, 0.9831], ["O", 0.5603, 0.5601, 0.0758], ["Hf", 0.8261, 0.3657, 0.8254], ["Ta", 0.7024, 0.2471, 0.2693], ["Ta", 0.635, 0.6062, 0.9155], ["O", 0.1079, 0.6447, 0.2626], ["O", 0.4978, 0.9171, 0.2602], ["O", 0.1985, 0.2752, 0.9301], ["O", 0.3637, 0.7025, 0.0985], ["Ta", 0.4193, 0.8438, 0.8208], ["O", 0.9164, 0.5969, 0.0953], ["O", 0.6525, 0.6566, 0.7581], ["Ta", 0.78, 0.618, 0.6665], ["O", 0.6857, 0.8184, 0.3927], ["O", 0.3666, 0.7266, 0.7113], ["O", 0.4981, 0.4783, 0.8753], ["O", 0.8172, 0.7249, 0.5423], ["Hf", 0.6794, 0.3414, 0.5361], ["O", 0.8138, 0.2674, 0.406], ["O", 0.0303, 0.94, 0.8536], ["O", 0.5131, 0.2752, 0.601], ["O", 0.1804, 0.9082, 0.1653], ["O", 0.2472, 0.9063, 0.5015], ["O", 0.7203, 0.5242, 0.5304], ["O", 0.2284, 0.537, 0.1111], ["O", 0.4785, 0.6971, 0.9131], ["O", 0.2768, 0.5699, 0.8749], ["O", 0.2157, 0.4459, 0.3466], ["O", 0.1613, 0.1334, 0.7128], ["O", 0.0421, 0.1245, 0.2521], ["O", 0.8775, 0.7524, 0.7424]]}, "run_times": ["r²SCAN and HSE06 on the channel's crystal in our DFT code (8 atoms): 26 s on 16 vCPUs (Intel Xeon).", "melt, quench and vibrations of the glass with PET-MAD, 6 runs (102 atoms): 1,448 to 2,273 s each on 4 vCPUs (AMD EPYC).", "r²SCAN relaxation of the glass in our DFT code, 6 runs (102 atoms): 154 to 651 s each on 16 vCPUs (AMD EPYC, Intel Xeon).", "levels of the glass in our DFT code, once with HSE06 and twice with dielectric-dependent PBE0, 6 runs (102 atoms): 283 to 591 s each on 16 vCPUs (AMD EPYC, Intel Xeon).", "melt and quench of the insulator on the channel with PET-MAD, 10 runs (206 atoms): 830 to 1,668 s each on 16 vCPUs (AMD EPYC, Intel Xeon).", "r²SCAN relaxation of the stack in our DFT code, 10 runs (206 atoms): 99 to 617 s each on 16 vCPUs (AMD EPYC, Intel Xeon)."]}